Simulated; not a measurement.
{"formula": "LaPS4", "space_group": "I4_1/acd", "property": "point defect", "of": {"defect": "Eu on La's site", "site": ["La", "8b", 0, 0.25, 0.125]}, "method": {"name": "r²SCAN+rVV10 supercell at one k-point, searched from several starting structures in PBEsol, corrected for its size, and set against HSE06's band edges", "program": "VASP 6.6.1, with our DFT code for the band edges and the permittivity, and pydefect 0.10.1 for the correction", "known_error": "Levels of a 4f shell weren't checked against measurement, but in r²SCAN Eu's lay 1.1 and 2.9 eV nearer the valence band, in two crystals, than an empirical model of spectra puts them; formation energies were 0.5 eV off for Schottky and Frenkel pairs, nearly all in halides, and a like calculation of neutral oxygen vacancies was 0.8 eV off."}, "notes": ["Charges from +2 to −2 were calculated, in a supercell of 48 atoms whose images lie 11.0 Å apart. There, at one mean-value k-point, away from Γ, VASP relaxed 16 defect structures with PBEsol, and then, with r²SCAN+rVV10, the best at each charge that the defect held. A relaxation stops, often at its first step in the second functional, once it is predicted to gain under 4 meV more in the first or 8 meV in the second, and that gain is counted. One that runs out of steps may have up to 50 meV left. The size correction (after Kumagai and Oba) uses a static permittivity of 9.0 to 10.7 by axis. Of two sites it is on the one that is lowest at a charge of 0, by 0.14 eV in PBEsol. Its other charges were started only there, and on another site its levels may differ.", "The remaining notes are on the crystal's structure and ground state.", "The gap in r²SCAN+rVV10 is typically 20 to 30% too narrow, by our tests."], "caution": "Some of these results are doubtful; see the notes after them.", "structure": {"origin_choice": 2, "cell": {"a": 11.003, "c": 19.516}, "sites": [["La", "8a", 0, 0.25, 0.375], ["La", "8b", 0, 0.25, 0.125], ["P", "16e", 0.0363, 0, 0.25], ["S", "32g", 0.0703, 0.0017, 0.8356], ["S", "32g", 0.095, 0.112, 0.0018]], "relaxed_in": "r²SCAN+rVV10", "starting_structure": "a calculated one from the Materials Project"}, "values": {"host_band_gap_eV": 3.54, "stable_charges": [0, -1], "transition_levels": [{"charges": "0/-1", "above_valence_band_eV": 1.77, "below_conduction_band_eV": 1.76}], "formation_energy_with_fermi_level_at_valence_band_top_eV": {"+1": 0.12, "0": -0.03, "-1": 1.75}, "formation_energy_with_fermi_level_in_mid_gap_eV": -0.03, "growth_for_these_energies": {"favours_the_defect": "most", "chemical_potentials_from_elements_at_0_K_eV": {"Eu": -5.24, "La": -6.68}, "in_equilibrium_with": ["elemental S", "solid EuPS₃ from the Materials Project"]}, "unpaired_electrons": {"0": 6, "-1": 7}, "capture_of_a_carrier": {"charge_before": -1, "captures": "hole", "zero_phonon_line_eV": 1.77, "relaxation_energy_eV": 0.25, "mean_phonon_energy_meV": 37, "huang_rhys_factor": 6.7, "classical_barrier_to_nonradiative_capture_eV": 2.32, "emission_peak_if_radiative_eV": 1.52, "emission_width_at_300_K_eV": 0.29}}, "ground_state": {"method": "r²SCAN+rVV10", "program": "our DFT code", "energy_above_hull_meV_per_atom": 0, "magnetic_order": "none"}, "notes_on_the_results": {"notes": ["Aligned by the mean electrostatic potential, HSE06's valence-band top lies 0.39 eV below r²SCAN+rVV10's, and its conduction-band bottom 0.28 eV above r²SCAN+rVV10's, whose gap is 2.86 eV with the supercell's settings. Unless it is said below, a deep level stays put while those edges move, so its depth changes by that edge's shift.", "No positive state was found to be stable in the gap (though the crossing (+1/0) lies only 0.15 eV inside the valence band).", "At a charge of 0, with six unpaired electrons and 94% of the atoms' spin on one Eu, it has 8 S at 2.94 to 2.99 Å, where La had 8 S at 2.98 to 3.03 Å. At a charge of −1, with seven unpaired electrons and 98% of the atoms' spin on one Eu, it has 8 S at 2.98 to 3.04 Å, where La had 8 S at 2.98 to 3.03 Å.", "At a charge of −1 the defect can capture a hole from the valence-band top, which frees 1.77 eV. The atoms then move, by 1.3 amu^½ Å in mass-weighted distance, and give 0.25 eV to phonons, so the emission peaks at 1.52 eV. Of that relaxation, 0.14 eV is the correction for the cell's size, mostly for the ions' polarisation beyond it. The motion and its forces are only those within the cell. By the forces that set off that motion, the phonons' mean energy is 37 meV, and so the Huang–Rhys factor is 6.7. That makes the band 0.23 eV wide at half its height in the cold, and 0.29 eV at 300 K. The two states' parabolas cross 2.3 eV up, which is the classical barrier to capture without light. Any error in HSE06's gap passes into these energies. Stiff modes rule the phonons' mean energy, so the Huang–Rhys factor is a lower bound. This isn't the light of a transition within Eu's own d or f shells, which wasn't calculated. The hole is taken from its band's edge, though by this method it first traps itself in this crystal, by 0.26 eV, which would lower the zero-phonon line by as much. In our tests in GaN, this method's emission peaks were 0.15 to 0.9 eV too low.", "Where Eu has a partly filled d or f shell, its levels are less sure, since r²SCAN misplaces such a shell. Spin–orbit coupling is left out, though it is strong in the f shell of Eu. Much of the conduction-band bottom lies on La, whose 4f levels r²SCAN+rVV10 misplaces, so the defect's levels are less sure than usual.", "With the Fermi level less than 1.79 eV below the conduction-band bottom its energy is below zero, so it would form until it had pushed the Fermi level back. When neutral it costs about nothing, so it mixes freely with the host.", "At a charge of +1, where it isn't stable, the last carriers may be the band's own, which only so small a cell holds near the defect. Each charge's spin was set by Hund's rule. An electron that might trap itself beside it wasn't sought. Only the nearest neighbours are listed, so longer bonds may be left out. HSE06 often makes so wide a gap too narrow, by a few tenths of an eV or, in the widest, by over 2 eV, so levels may lie further from one edge or both than is given, and one just inside the true gap may be missed. The edges' error also passes into the formation energies of charged states, and of those with a shallow or localised carrier.", "The remaining notes are on the crystal's structure and ground state.", "Learned potentials relaxed some other structures of this formula and put them higher, and DFT didn't calculate them, so one may still be lower."]}, "run_times": {"this_property": ["Our DFT code, r²SCAN single point (48 atoms, 2×2×2 k-mesh): 24 s on 4 vCPUs (AMD EPYC).", "Our DFT code, r²SCAN single point (48 atoms, 32 k-points): 17 s on 16 vCPUs (AMD EPYC).", "Our DFT code, r²SCAN single point with band energies, 4 runs (48 atoms): from 15 s (2×2×2 k-mesh, bands at 11 k-points) to 32 s (2×2×2 k-mesh, bands at 32 k-points) on 16 vCPUs (AMD EPYC), summing to 81 s.", "Our DFT code, HSE06 single point with band energies (48 atoms, 9 k-points, bands at 2 k-points): 6.1 min on 32 vCPUs (AMD EPYC).", "Our DFT code, r²SCAN DFPT Γ-point phonons, permittivity and Born charges with their ground state (48 atoms, 16 k-points, further k-points of its own for the field's response): 2.8 min on 16 vCPUs (AMD EPYC).", "pydefect, finite-size charge corrections, 18 runs: 2 to 3 s each on 4 vCPUs (AMD EPYC), summing to 39 s.", "Its runs, timed or not, include those on the perfect crystal, and any on an element, but not those behind its hull of competing phases."]}}